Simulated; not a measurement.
{"formula": "HfNiPd2", "space_group": "P4/mmm", "property": "relaxed structure and formation energy", "method": {"name": "r²SCAN", "program": "dft", "known_error": "On alloys and other crystals with few anions or none in our tests, it missed measured formation enthalpies by 0.05 eV per atom and volumes by 1.5% on average. Its competing phases and elements may have used any of our builds. Put on one zero, their energies agreed within 0.13 meV per atom in nine of ten, but about one magnetic run in fifty ended in another state."}, "notes": ["A learned potential took the relaxation's first steps, and DFT finished it. No distortion of lower symmetry was looked for, except any that an order of spins or orbitals brings, so the crystal may be unstable against one.", "The values with spin–orbit coupling rest on a further run, with no atom moved. All the others leave it out.", "The hull is built from a list of measured and predicted phases of these elements, in the same method. Most of those were relaxed by a learned potential and then loosely by DFT, which in a few left the potential's cell as it was.", "In our tests the cohesive energies of 22 transition metals missed by 0.4 eV per atom on average, and a compound carries its elements' errors in proportion.", "The states at the Fermi level are averaged over about 0.1 eV.", "The formation energy is relative to hcp Hf, ferromagnetic fcc Ni and fcc Pd (ferromagnetic in r²SCAN, unlike the real metal; the moments lower that metal by about 10 meV per Pd atom).", "Our list of phases has no other structure of this formula, so none was compared."], "values": {"formation_energy_eV_per_atom": -0.692, "energy_above_hull_meV_per_atom": 62, "cohesive_energy_eV_per_atom": 5.5, "band_gap_eV": 0.0, "states_at_fermi_level_per_eV_per_atom": 0.13, "unenhanced_sommerfeld_coefficient_mJ_per_K2_per_mol_of_atoms": 0.31, "density_g_per_cm3": 12.63, "volume_Å3_per_atom": 14.79, "magnetic_order": "none", "formation_energy_with_spin_orbit_eV_per_atom": -0.695, "band_gap_with_spin_orbit_eV": 0.0, "states_at_fermi_level_with_spin_orbit_per_eV_per_atom": 0.13, "dimensions_of_bonding": 3, "is_polar": false, "nearest_neighbours_Å": {"Hf–Ni": 2.75, "Pd–Pd": 2.75}, "neighbours": {"Hf": "4 Ni at 2.75 Å and 8 Pd at 2.76 Å [cuboctahedron]", "Ni": "4 Hf at 2.75 Å and 8 Pd at 2.76 Å [cuboctahedron]", "Pd": "4 Pd at 2.75 Å, 4 Hf at 2.76 Å and 4 Ni at 2.76 Å [cuboctahedron]"}, "shortest_distances_of_other_pairs_Å": {"Hf–Hf": 3.89, "Ni–Ni": 3.89}, "lowest_mixture_of_other_formulas": [{"formula": "HfPd3", "space_group": "P6_3/mmc", "share_of_atoms": 0.667, "formation_energy_eV_per_atom": -0.881, "structure_is_from": "the Materials Project"}, {"formula": "HfNi3", "space_group": "R-3m", "share_of_atoms": 0.333, "formation_energy_eV_per_atom": -0.498, "structure_is_from": "the Materials Project"}], "energy_above_that_mixture_meV_per_atom": 62}, "structure": {"cell": {"a": 3.891, "c": 3.907}, "sites": [["Hf", "1a", 0, 0, 0], ["Ni", "1c", 0.5, 0.5, 0], ["Pd", "2e", 0, 0.5, 0.5]], "relaxed_in": "r²SCAN", "before_relaxation": {"source": "a calculated one from the Alexandria database", "space_group": "P4/mmm", "cell": {"a": 3.927, "c": 3.938}, "sites": [["Hf", "1a", 0, 0, 0], ["Ni", "1c", 0.5, 0.5, 0], ["Pd", "2e", 0, 0.5, 0.5]]}}, "notes_on_the_results": {"notes": ["No lower state came from starting with parallel spins."]}, "run_times": {"relaxation_and_ground_state": ["The learned potential PET-OMat, first guess at the structure, which DFT may not use (4 atoms): 16 s on 4 vCPUs (Intel Xeon).", "r²SCAN single point, 4 runs (4 atoms): from 5 s (588 k-points, light settings) to 9 s (588 k-points, spin-polarised, light settings) on 4 vCPUs (AMD EPYC), summing to 29 s.", "r²SCAN relaxation (4 atoms, 600 k-points, 5 steps): 12 s on 4 vCPUs (AMD EPYC).", "r²SCAN relaxation (4 atoms, 3,528 k-points, 4 steps): 11 s on 16 vCPUs (AMD EPYC).", "r²SCAN single point with band energies (4 atoms, 686 k-points, bands at 333 k-points): 14 s on 4 vCPUs (AMD EPYC).", "r²SCAN single point with density of states (4 atoms, 2,662 k-points): 15 s on 4 vCPUs (AMD EPYC).", "r²SCAN+SOC single point with density of states (4 atoms, 2,662 k-points): 19 s on 16 vCPUs (AMD EPYC).", "Together these used 14 vCPU-minutes."]}}